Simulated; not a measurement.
{"formula": "NaTlIn2Br4", "space_group": "P2/m", "property": "spin–orbit splittings at the band edges", "method": {"name": "r²SCAN with spin–orbit coupling", "program": "our DFT code", "known_error": "In our tests on 11 semiconductors with no atom heavier than tellurium, r²SCAN's split-off energies were typically 5% under the measured ones (in Carrier and Wei, arXiv:cond-mat/0403409), while its gaps are usually too narrow, and its spin splittings have had only one test against measurement (Sakano et al., arXiv:1205.3005)."}, "notes": ["The bands, and so the gap, were made self-consistent with spin–orbit coupling, with no atom moved.", "The crystal has an inversion, which with time reversal keeps every level twofold, so no band's spins are split.", "Coordinates of k are in the reciprocal axes of the conventional cell.", "The remaining notes are on the crystal's structure and ground state.", "Without spin–orbit coupling, the gap in r²SCAN+rVV10 of a halide of Tl or Pb is typically about 10% too narrow.", "With spin–orbit coupling a gap in r²SCAN+rVV10 is usually too narrow, so it needn't be nearer the real one than the gap without."], "structure": {"cell": {"a": 7.903, "b": 4.468, "c": 7.944, "beta": 108.52}, "sites": [["Na", "1a", 0, 0, 0], ["Tl", "1e", 0.5, 0.5, 0], ["In", "1f", 0, 0.5, 0.5], ["In", "1g", 0.5, 0, 0.5], ["Br", "2m", 0.2347, 0, 0.7614], ["Br", "2n", 0.2268, 0.5, 0.2287]], "relaxed_in": "r²SCAN+rVV10", "starting_structure": "a calculated one from the Alexandria database"}, "values": {"r²SCAN_gap_without_the_coupling_eV": 1.55, "r²SCAN_gap_with_the_coupling_eV": 1.38, "valence_top_at": "Γ", "conduction_bottom_at": "zone-boundary point k = (0.5, 0.5, −0.5)", "valence_spin_splitting_meV": 0, "valence_spin_splitting_coefficient_α_eV_Å": 0, "conduction_spin_splitting_meV": 0, "conduction_spin_splitting_coefficient_α_eV_Å": 0}, "ground_state": {"method": "r²SCAN+rVV10", "program": "our DFT code", "energy_above_hull_meV_per_atom": 67, "magnetic_order": "none"}, "repeats": [{"of": "a study of the band edges with spin–orbit coupling", "report": ["VASP calculated the crystal again in r²SCAN with spin–orbit coupling, self-consistently and with no atom moved. VASP's levels were taken at the k-points of our DFT code's edges. The bands without the coupling are our DFT code's.", "Band gap with the coupling: 1.41 eV, indirect, from Γ to the zone-boundary point k = (0.5, 0.5, −0.5). At the conduction edge's k-point the direct gap is only 79 meV wider. Here k is in the reciprocal axes of the conventional cell.", "Without the coupling, neither edge is a threefold level that lies clear of the other bands, so no split-off energy is given.", "The crystal has an inversion, which with time reversal keeps every level twofold, so no band's spins are split."]}], "notes_on_the_results": {"notes": ["Without the coupling, neither edge is a threefold level that lies clear of the other bands, so no split-off energy is given."]}, "run_times": {"this_property": ["Our DFT code, r²SCAN single point, 2 runs (8 atoms): 8 s (32 k-points) and 26 s (144 k-points) on 4 vCPUs (Intel Xeon).", "Our DFT code, r²SCAN single point with band energies, 2 runs (8 atoms, 32 k-points): 15 s (bands at 20 k-points) and 17 s (bands at 94 k-points) on 4 vCPUs (Intel Xeon).", "Our DFT code, r²SCAN+SOC single point with band energies (8 atoms, 32 k-points, with a search for the band edges over many further k-points): 16 s on 16 vCPUs (Intel Xeon).", "Together these used 8.7 vCPU-minutes."]}}